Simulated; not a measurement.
{"series": "Permittivity and gap: a (001) superlattice of rutile TiO₂ and another oxide, with 1 and 3 planes of cations in turn, stress-free", "what_changes": "that oxide", "about": "These values are gathered from the members' own records, and the series may have further members that aren't given here. A pair of members is compared in the methods that have both. The methods disagree on it if two put it in opposite orders, each by more than any stated margin, and it's otherwise too close to tell if one is within that margin. Signs are counted likewise. A percentage is null where the mean size is within the margin. Agreement between methods doesn't show that they're right.", "quantities": [{"quantity": "1000 over the static permittivity normal to the layers", "methods_and_checks": ["DFT in VASP at 0 K, in small ordered cells, from structures that the learned potential PET-MAD proposed. Each functional has its own relaxations. A ferroelectric cell's permittivity is that of one frozen domain. So a dopant or strain that makes it more polar can lower it here, and yet raise it at room temperature, by bringing the Curie point nearer. No such permittivity has a check against measurements. Of the checks against measurements that bear on such cells, r²SCAN+rVV10 passed 1 and missed 2, as the members' records say. None was of a superlattice. Undoped rutile TiO₂ is much too soft here. Its permittivity in r²SCAN+rVV10 is about 270 along a and 440 along c, against a measured 90 and 167 at room temperature, and 115 and 251 at 4 K (Samara and Peercy). So it probably turns polar too readily with strain or dopants. In PBEsol even the stress-free crystal distorts, by its vibration at (½, ½, ¼), which the real one doesn't."], "members": [{"member": "GeO₂", "r²SCAN+rVV10": 55.3, "PBEsol": 51.6, "LDA": 54.4}, {"member": "HfO₂", "r²SCAN+rVV10": 18.7, "PBEsol": 15.7, "LDA": 19.0}, {"member": "SiO₂", "r²SCAN+rVV10": 62.2, "PBEsol": 60.3, "LDA": 61.7}, {"member": "SnO₂", "r²SCAN+rVV10": 53.4, "PBEsol": 50.3, "LDA": 53.8}, {"member": "ZrO₂", "r²SCAN+rVV10": 12.7, "PBEsol": 11.0, "LDA": 15.1}], "agreement": {"margin": 0.6, "all methods": {"on_each_member's_sign": {"agree": 5, "disagree": 0}, "on_each_pair's_order": {"agree": 9, "disagree": 0, "too_close_to_tell": 1}}, "PBEsol against r²SCAN+rVV10": {"on_each_member's_sign": {"agree": 5, "disagree": 0}, "on_each_pair's_order": {"agree": 10, "disagree": 0}, "mean_difference": -2.68, "mean_absolute_difference_as_percent_of_the_mean_size": 6.6, "mean_absolute_difference_in_changes_between_members_as_percent_of_their_mean_size": 3.8}, "LDA against r²SCAN+rVV10": {"on_each_member's_sign": {"agree": 5, "disagree": 0}, "on_each_pair's_order": {"agree": 9, "disagree": 0, "too_close_to_tell": 1}, "mean_difference": 0.34, "mean_absolute_difference_as_percent_of_the_mean_size": 2.2, "mean_absolute_difference_in_changes_between_members_as_percent_of_their_mean_size": 5.5}}}, {"quantity": "1000 over the mean static permittivity", "methods_and_checks": ["DFT in VASP at 0 K, in small ordered cells, from structures that the learned potential PET-MAD proposed. Each functional has its own relaxations. A ferroelectric cell's permittivity is that of one frozen domain. So a dopant or strain that makes it more polar can lower it here, and yet raise it at room temperature, by bringing the Curie point nearer. No such permittivity has a check against measurements. Of the checks against measurements that bear on such cells, r²SCAN+rVV10 passed 1 and missed 2, as the members' records say. None was of a superlattice. Undoped rutile TiO₂ is much too soft here. Its permittivity in r²SCAN+rVV10 is about 270 along a and 440 along c, against a measured 90 and 167 at room temperature, and 115 and 251 at 4 K (Samara and Peercy). So it probably turns polar too readily with strain or dopants. In PBEsol even the stress-free crystal distorts, by its vibration at (½, ½, ¼), which the real one doesn't."], "members": [{"member": "GeO₂", "r²SCAN+rVV10": 45.3, "PBEsol": 38.7, "LDA": 43.4}, {"member": "HfO₂", "r²SCAN+rVV10": 21.7, "PBEsol": 18.5, "LDA": 21.8}, {"member": "SiO₂", "r²SCAN+rVV10": 46.1, "PBEsol": 41.7, "LDA": 44.6}, {"member": "SnO₂", "r²SCAN+rVV10": 50.2, "PBEsol": 45.9, "LDA": 49.8}, {"member": "ZrO₂", "r²SCAN+rVV10": 14.9, "PBEsol": 12.9, "LDA": 16.8}], "agreement": {"margin": 0.5, "all methods": {"on_each_member's_sign": {"agree": 5, "disagree": 0}, "on_each_pair's_order": {"agree": 10, "disagree": 0}}, "PBEsol against r²SCAN+rVV10": {"on_each_member's_sign": {"agree": 5, "disagree": 0}, "on_each_pair's_order": {"agree": 10, "disagree": 0}, "mean_difference": -4.1, "mean_absolute_difference_as_percent_of_the_mean_size": 11.5, "mean_absolute_difference_in_changes_between_members_as_percent_of_their_mean_size": 10.9}, "LDA against r²SCAN+rVV10": {"on_each_member's_sign": {"agree": 5, "disagree": 0}, "on_each_pair's_order": {"agree": 10, "disagree": 0}, "mean_difference": -0.36, "mean_absolute_difference_as_percent_of_the_mean_size": 3.3, "mean_absolute_difference_in_changes_between_members_as_percent_of_their_mean_size": 9.7}}}, {"quantity": "the permittivity between fields of ±1 MV/cm normal to the layers", "methods_and_checks": ["DFT in VASP at 0 K, in small ordered cells, from structures that the learned potential PET-MAD proposed. Each functional has its own relaxations. Of the checks against measurements that bear on such cells, r²SCAN+rVV10 passed none and missed 1, as the members' records say. None was of a superlattice."], "members": [{"member": "GeO₂", "r²SCAN+rVV10": 18.1, "PBEsol": 19.4, "LDA": 18.4}, {"member": "HfO₂", "r²SCAN+rVV10": 53.0, "PBEsol": 62.8, "LDA": 52.4}, {"member": "SiO₂", "r²SCAN+rVV10": 16.1, "PBEsol": 16.6, "LDA": 16.2}, {"member": "SnO₂", "r²SCAN+rVV10": 18.7, "PBEsol": 19.9, "LDA": 18.6}, {"member": "ZrO₂", "r²SCAN+rVV10": 76.3, "PBEsol": 87.3, "LDA": 64.8}], "agreement": {"margin": 1.9, "all methods": {"on_each_member's_sign": {"agree": 5, "disagree": 0}, "on_each_pair's_order": {"agree": 9, "disagree": 0, "too_close_to_tell": 1}}, "PBEsol against r²SCAN+rVV10": {"on_each_member's_sign": {"agree": 5, "disagree": 0}, "on_each_pair's_order": {"agree": 9, "disagree": 0, "too_close_to_tell": 1}, "mean_difference": 4.76, "mean_absolute_difference_as_percent_of_the_mean_size": 13.1, "mean_absolute_difference_in_changes_between_members_as_percent_of_their_mean_size": 19.1}, "LDA against r²SCAN+rVV10": {"on_each_member's_sign": {"agree": 5, "disagree": 0}, "on_each_pair's_order": {"agree": 9, "disagree": 0, "too_close_to_tell": 1}, "mean_difference": -2.36, "mean_absolute_difference_as_percent_of_the_mean_size": 6.9, "mean_absolute_difference_in_changes_between_members_as_percent_of_their_mean_size": 15.6}}}, {"quantity": "the gap, in eV", "methods_and_checks": ["DFT in VASP at 0 K, in small ordered cells, from structures that the learned potential PET-MAD proposed. Each functional has its own relaxations, but for the hybrids and any G₀W₀, which are on the r²SCAN+rVV10 structures. Of the checks against measurements that bear on such cells, HSE06 passed 1 and missed none, as the members' records say. None was of a superlattice."], "members": [{"member": "GeO₂", "r²SCAN+rVV10": 2.11, "PBEsol": 1.56, "LDA": 1.56, "HSE06": 3.52, "dielectric-dependent hybrid": 3.67}, {"member": "HfO₂", "r²SCAN+rVV10": 3.0, "PBEsol": 2.6, "LDA": 2.62, "HSE06": 4.29, "dielectric-dependent hybrid": 4.4}, {"member": "SiO₂", "r²SCAN+rVV10": 2.22, "PBEsol": 1.74, "LDA": 1.69, "HSE06": 3.64, "dielectric-dependent hybrid": 4.08}, {"member": "SnO₂", "r²SCAN+rVV10": 2.41, "PBEsol": 1.82, "LDA": 1.85, "HSE06": 3.75, "dielectric-dependent hybrid": 3.9}, {"member": "ZrO₂", "r²SCAN+rVV10": 3.02, "PBEsol": 2.61, "LDA": 2.62, "HSE06": 4.28, "dielectric-dependent hybrid": 4.28}], "agreement": {"margin": 0.02, "all methods": {"on_each_member's_sign": {"agree": 5, "disagree": 0}, "on_each_pair's_order": {"agree": 8, "disagree": 1, "too_close_to_tell": 1}}, "PBEsol against r²SCAN+rVV10": {"on_each_member's_sign": {"agree": 5, "disagree": 0}, "on_each_pair's_order": {"agree": 9, "disagree": 0, "too_close_to_tell": 1}, "mean_difference": -0.486, "mean_absolute_difference_as_percent_of_the_mean_size": 19.0, "mean_absolute_difference_in_changes_between_members_as_percent_of_their_mean_size": 20.0}, "LDA against r²SCAN+rVV10": {"on_each_member's_sign": {"agree": 5, "disagree": 0}, "on_each_pair's_order": {"agree": 9, "disagree": 0, "too_close_to_tell": 1}, "mean_difference": -0.484, "mean_absolute_difference_as_percent_of_the_mean_size": 19.0, "mean_absolute_difference_in_changes_between_members_as_percent_of_their_mean_size": 19.6}, "HSE06 against r²SCAN+rVV10": {"on_each_member's_sign": {"agree": 5, "disagree": 0}, "on_each_pair's_order": {"agree": 9, "disagree": 0, "too_close_to_tell": 1}, "mean_difference": 1.34, "mean_absolute_difference_as_percent_of_the_mean_size": 52.7, "mean_absolute_difference_in_changes_between_members_as_percent_of_their_mean_size": 16.9}, "dielectric-dependent hybrid against r²SCAN+rVV10": {"on_each_member's_sign": {"agree": 5, "disagree": 0}, "on_each_pair's_order": {"agree": 8, "disagree": 1, "too_close_to_tell": 1}, "mean_difference": 1.51, "mean_absolute_difference_as_percent_of_the_mean_size": 59.3, "mean_absolute_difference_in_changes_between_members_as_percent_of_their_mean_size": 52.3}}}]}